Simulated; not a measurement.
{"formula": "SrBi2Ta2O9", "space_group": "Cmc2_1", "property": "a dopant's or impurity's charge states, levels and formation energy", "of": {"defect": "Ba on Ta's site"}, "series": ["Guests on Ta's site in SrBi2Ta2O9 (Cmc2_1)", "Ba on Ta's site in different crystals"], "results": {"r²SCAN": {"method": {"name": "r²SCAN supercell at one k-point, searched from several starting structures in PBEsol, corrected for its size, and set against HSE06's band edges, with the energies of the states that are stable or nearly so from a larger supercell of 252 atoms", "program": "VASP 6.6.1 for the supercells and the alignment of the band edges, and our DFT code for the host's permittivities, gap in HSE06 and competing phases, with our own scripts for the search, the relaxations and the size correction", "known_error": "As it's run here, against 16 measured levels of s and p elements on a site (12 in Si or Ge), this method was 0.09 eV off on average, or 7% of the gap (34% at worst), where guessing mid-gap is 31% off. That passed our mark. It gave no value for 2 more. The tests of the method as it's run here weren't blind: the calculation, and our rules for which values count, were refined after results on those cases had been seen, though nothing was fitted to them. Formation energies were checked only for 8 interstitial 3d metals in Si, and were 0.43 eV (16%) from measured ones on average, and mostly too low.", "formation_energies": "They are VASP's, all raised by 0.06 eV, which is our DFT code's difference from it on single points at a charge of −3, each with its own elements. That is because VASP's PAW files here are lighter. At a charge of +1 the shifted energy still lies about 0.12 eV above our DFT code's."}, "values": {"host_band_gap_in_HSE06_eV": 3.77, "stable_charges": [1, -1, -3], "transition_levels": [{"charges": "+1/-1", "above_valence_band_eV": 1.08, "below_conduction_band_eV": 2.68}, {"charges": "-1/-3", "above_valence_band_eV": 1.85, "below_conduction_band_eV": 1.92}], "formation_energy_with_fermi_level_at_valence_band_top_eV": {"+1": 3.89, "0": 5.14, "-1": 6.06, "-2": 8.47, "-3": 9.76}, "formation_energy_with_fermi_level_in_mid_gap_eV": 4.11, "growth_for_these_energies": {"favours_the_defect": "most", "chemical_potentials_from_elements_at_0_K_eV": {"Ba": -5.52, "Ta": -8.93}, "in_equilibrium_with": ["O₂ gas at 1000 K and 1 bar", "solid Bi₂O₃ from the Materials Project", "solid Sr₂Ta₂O₇ from the Materials Project", "solid BaSrTa₂O₇ from the Materials Project"]}, "further_charges_may_be_stable": true}, "bader_charges": {"method": "Bader's partition of r²SCAN's density in our DFT code, on VASP's structures and spins, in units of e. They are usually much smaller than formal charges.", "by_the_cell's_charge": {"+1": {"guest": 1.59, "atom_that_it_replaces": 3.02, "nearest_neighbours": [{"element": "O", "count": 7, "mean_charge": -1.02, "in_the_perfect_crystal": -1.28}]}, "−1": {"guest": 1.55, "atom_that_it_replaces": 3.02, "nearest_neighbours": [{"element": "O", "count": 5, "mean_charge": -1.06, "in_the_perfect_crystal": -1.31}]}, "−3": {"guest": 1.54, "atom_that_it_replaces": 3.02, "nearest_neighbours": [{"element": "O", "count": 6, "mean_charge": -1.29, "in_the_perfect_crystal": -1.32}]}}}, "second_code": {"method": "Our DFT code repeated the stable states in r²SCAN as single points on VASP's structures and spins, with its own PAW files and its own energies of the elements. It then searched each for a lower electronic state, with the spin free and the atoms held. The structures, the band edges, any change in a larger supercell and any hydrogen-like estimate are taken from the first calculation, so those aren't checked.", "levels_above_valence_band": {"(+1/−1)": {"VASP_eV": 1.08, "dft_eV": 1.12, "difference_as_percent_of_the_gap": 1.1}, "(−1/−3)": {"VASP_eV": 1.85, "dft_eV": 1.87, "difference_as_percent_of_the_gap": 0.6}}, "formation_energy_from_the_elements_in_mid_gap": {"VASP_eV": 7.47, "dft_eV": 7.53, "difference_as_percent": 0.8}, "search_by_charge": {"+1": "It found no state more than 0.05 eV lower.", "−1": "It found no state more than 0.05 eV lower.", "−3": "It found no state more than 0.05 eV lower."}}}, "HSE06": {"method": {"name": "HSE06 supercell at one k-point, with the atoms relaxed from where r²SCAN left them after a search in PBEsol, and corrected for its size, with r²SCAN's changes of energy in a larger supercell of 252 atoms", "program": "Our DFT code, after the semilocal runs in VASP 6.6.1, with our own scripts for the search, the relaxations and the size correction", "known_error": "As it's run here, against 18 measured levels of s and p elements on a site (13 in Si or Ge), this method was 0.08 eV off on average, or 9% of the gap (36% at worst), and mostly too high, where guessing mid-gap is 32% off. That passed our mark. The tests of the method as it's run here weren't blind: the calculation, and our rules for which values count, were refined after results on those cases had been seen, though nothing was fitted to them."}, "values": {"host_band_gap_eV": 3.76, "stable_charges": [1, -1, -3], "transition_levels": [{"charges": "+1/-1", "above_valence_band_eV": 1.2, "below_conduction_band_eV": 2.56}, {"charges": "-1/-3", "above_valence_band_eV": 1.87, "below_conduction_band_eV": 1.89}], "further_charges_may_be_stable": true}}, "DD-RSH-CAM": {"method": {"name": "DD-RSH-CAM supercell at one k-point, with the atoms relaxed from where r²SCAN left them after a search in PBEsol, and corrected for its size, with r²SCAN's changes of energy in a larger supercell of 252 atoms", "program": "Our DFT code, after the semilocal runs in VASP 6.6.1, with our own scripts for the search, the relaxations and the size correction", "known_error": "As it's run here, against 16 measured levels of s and p elements on a site (13 in Si or Ge), this method was 0.10 eV off on average, or 10% of the gap (42% at worst), and mostly too high, where guessing mid-gap is 31% off. That passed our mark. It gave no value for 2 more. The tests of the method as it's run here weren't blind: the calculation, and our rules for which values count, were refined after results on those cases had been seen, though nothing was fitted to them."}, "values": {"host_band_gap_eV": 4.43, "stable_charges": [1, -1, -3], "transition_levels": [{"charges": "+1/-1", "above_valence_band_eV": 1.64, "below_conduction_band_eV": 2.79}, {"charges": "-1/-3", "above_valence_band_eV": 2.28, "below_conduction_band_eV": 2.16}], "further_charges_may_be_stable": true}}}, "formation_energy_from_the_elements_in_mid_gap": {"about": "The guest comes from its element at 0 K, and any atom that it replaces returns to its own, so no compound limits their chemical potentials. The Fermi level is in the middle of HSE06's gap, and each method has its own lowest charge there. The elements have r²SCAN's structures and magnetic orders in each method, but for weak moments and moves worth under 0.05 eV, and any change that r²SCAN found in a larger supercell is added in each. Unless it's noted otherwise, the r²SCAN and rev-vdW-DF2 values are VASP's, shifted by our DFT code's difference from it on single points in r²SCAN. The HSE06 value comes from the same code and supercells as its levels, with no dispersion forces. The rev-vdW-DF2 value comes from single points in VASP on r²SCAN's structures and spins, at each charge within 0.5 eV of the lowest in r²SCAN. HSE06's and rev-vdW-DF2's formation energies haven't been checked against measurements. HSE06's value rests on elemental Ta, and a hybrid is poorly suited to a metal with partly filled d bands.", "r²SCAN": {"program": "VASP, shifted towards our DFT code", "charge": -3, "energy_eV": 7.53}, "HSE06": {"program": "our DFT code", "charge": -3, "energy_eV": 7.55, "by_charge_with_fermi_level_at_valence_band_top_eV": {"+1": 7.05, "−1": 9.45, "−3": 13.18}}, "rev-vdW-DF2": {"program": "VASP, shifted towards our DFT code", "charge": -3, "energy_eV": 6.95}, "agreement": {"on_the_sign": "they agree", "spread_eV": 0.6, "spread_as_percent_of_the_mean_size": 8}}, "explaining_quantities": {"about": "These are for the first supercell, and the charges that came out stable, except those whose energy is only an estimate. Each functional relaxes from the last one's structure, and stops once it's predicted to gain under 8 meV more (16 in r²SCAN, after its first step), so distances may be a few hundredths of an Å off its own minimum, or still the last one's. One k-point can split bonds that should be equal, by as much as 6% for a soft centre in a narrow gap, and so a splitting of that size doesn't show a real distortion. A guest's move off its site may be false too. Orbitals are Kohn–Sham ones at the supercell's one k-point, which misses the band edges, and count from that functional's own valence-band top with no correction for the cell's charge, so they aren't transition levels. The nearest atoms needn't all be bonded.", "host_band_edges_on_r²SCAN's_structure_with_the_mean_potentials_aligned": {"r²SCAN": {"valence_band_top_eV": 0.0, "conduction_band_bottom_eV": 2.92}, "HSE06": {"valence_band_top_eV": -0.57, "conduction_band_bottom_eV": 3.2}}, "host_static_permittivity_in_r²SCAN_principal_values": [65.8, 75.7, 85.4], "r²SCAN": {"moments_and_shares": "within VASP's atomic spheres", "nearest_atoms_of_the_replaced_atom_Å": {"O": [1.89, 1.95, 1.96, 2.01, 2.03, 2.12]}, "by_charge": {"+1": {"nearest_atoms_Å": {"O": [2.47, 2.49, 2.54, 2.6, 2.66, 2.91, 2.96]}, "guest_off_its_site_Å": 1.18, "largest_move_of_a_host_atom_Å": 2.68, "the_cell's_moment_μB": 0, "highest_filled_orbital": {"eV": 0.25, "percent_on_the_guest": 0}, "lowest_empty_orbital": {"eV": 3.4, "percent_on_the_guest": 0}}, "-1": {"nearest_atoms_Å": {"O": [2.42, 2.43, 2.51, 2.62, 2.63, 3.34]}, "guest_off_its_site_Å": 1.07, "largest_move_of_a_host_atom_Å": 2.66, "the_cell's_moment_μB": 0, "highest_filled_orbital": {"eV": 0.18, "percent_on_the_guest": 0}, "lowest_empty_orbital": {"eV": 3.44, "percent_on_the_guest": 0}}, "-3": {"nearest_atoms_Å": {"O": [2.42, 2.43, 2.48, 2.48, 2.91]}, "guest_off_its_site_Å": 0.6, "largest_move_of_a_host_atom_Å": 1.22, "the_cell's_moment_μB": 0, "highest_filled_orbital": {"eV": 0.21, "percent_on_the_guest": 2}, "lowest_empty_orbital": {"eV": 3.32, "percent_on_the_guest": 0}}}}, "HSE06": {"moments_and_shares": "Hirshfeld's and Voronoi's, in our DFT code", "nearest_atoms_of_the_replaced_atom_Å": {"O": [1.88, 1.94, 1.95, 2.01, 2.04, 2.09]}, "by_charge": {"+1": {"nearest_atoms_Å": {"O": [2.48, 2.54, 2.61, 2.66, 2.92, 2.96]}, "guest_off_its_site_Å": 1.15, "largest_move_of_a_host_atom_Å": 2.69, "the_cell's_moment_μB": 0, "highest_filled_orbital": {"eV": 0.28, "percent_on_the_guest": 0}, "lowest_empty_orbital": {"eV": 4.3, "percent_on_the_guest": 0}}, "-1": {"nearest_atoms_Å": {"O": [2.41, 2.5, 2.61, 2.64, 3.35]}, "guest_off_its_site_Å": 1.04, "largest_move_of_a_host_atom_Å": 2.67, "the_cell's_moment_μB": 0, "highest_filled_orbital": {"eV": 0.14, "percent_on_the_guest": 0}, "lowest_empty_orbital": {"eV": 4.33, "percent_on_the_guest": 0}}, "-3": {"nearest_atoms_Å": {"O": [2.39, 2.42, 2.44, 2.46, 2.48, 2.9]}, "guest_off_its_site_Å": 0.62, "largest_move_of_a_host_atom_Å": 1.27, "the_cell's_moment_μB": 0, "highest_filled_orbital": {"eV": 0.11, "percent_on_the_guest": 1}, "lowest_empty_orbital": {"eV": 4.22, "percent_on_the_guest": 0}}}}, "DD-RSH-CAM": {"moments_and_shares": "Hirshfeld's and Voronoi's, in our DFT code", "nearest_atoms_of_the_replaced_atom_Å": {"O": [1.87, 1.94, 1.94, 2.02, 2.04, 2.08]}, "by_charge": {"+1": {"nearest_atoms_Å": {"O": [2.47, 2.54, 2.62, 2.64, 2.94, 2.96]}, "guest_off_its_site_Å": 1.12, "largest_move_of_a_host_atom_Å": 2.71, "the_cell's_moment_μB": 0, "highest_filled_orbital": {"eV": 0.21, "percent_on_the_guest": 0}, "lowest_empty_orbital": {"eV": 4.96, "percent_on_the_guest": 0}}, "-1": {"nearest_atoms_Å": {"O": [2.41, 2.5, 2.6, 2.64, 3.29]}, "guest_off_its_site_Å": 1.0, "largest_move_of_a_host_atom_Å": 2.69, "the_cell's_moment_μB": 0, "highest_filled_orbital": {"eV": 0.07, "percent_on_the_guest": 0}, "lowest_empty_orbital": {"eV": 4.98, "percent_on_the_guest": 0}}, "-3": {"nearest_atoms_Å": {"O": [2.38, 2.42, 2.44, 2.47, 2.91]}, "guest_off_its_site_Å": 0.66, "largest_move_of_a_host_atom_Å": 1.31, "the_cell's_moment_μB": 0, "highest_filled_orbital": {"eV": 0.05, "percent_on_the_guest": 1}, "lowest_empty_orbital": {"eV": 4.89, "percent_on_the_guest": 0}}}}}, "structure": {"host": {"relaxed_in": "r²SCAN", "relaxed_by": "our DFT code", "cell": {"a": 25.143, "b": 5.553, "c": 5.558}, "sites": [["Sr", "4a", 0, 0.2478, 0], ["Bi", "8b", 0.1999, 0.2819, 0.0875], ["Ta", "8b", 0.0833, 0.2521, 0.4973], ["O", "4a", 0, 0.2068, 0.4833], ["O", "8b", 0.0675, 0.4914, 0.7453], ["O", "8b", 0.0836, 0.0127, 0.2263], ["O", "8b", 0.1567, 0.317, 0.4776], ["O", "8b", 0.2503, 0.0204, 0.2961]], "starting_structure": "a measured one from the Crystallography Open Database"}, "defect_in_r²SCAN": {"supercell_vectors_Å": [[0.0, 0.0, -11.117], [0.0, 11.105, -5.558], [12.571, -2.776, 0.0]], "the_16_nearest_atoms_from_the_guest_by_charge_Å": {"+1": [["O", -1.65, 1.27, 1.32], ["O", -1.21, -1.77, 1.28], ["O", -1.47, 1.32, -1.59], ["O", 0.02, -1.98, -1.68], ["O", -1.42, -1.6, -1.58], ["O", 2.59, 1.01, 0.87], ["O", 1.56, 1.65, -1.9], ["Bi", 1.69, 2.89, 0.39], ["O", 0.72, 2.29, 2.53], ["O", 2.97, -1.17, -1.52], ["O", -3.56, -0.48, -0.22], ["Bi", 1.72, -0.32, -3.16], ["Bi", 1.78, -0.01, 3.17], ["O", 3.01, -1.68, 1.45], ["Bi", 1.75, -3.31, 0.33], ["Ta", -1.16, 2.56, 2.6]], "-1": [["O", -1.11, -1.75, 1.25], ["O", -1.63, 1.26, 1.29], ["O", -1.36, 1.34, -1.64], ["O", 0.14, -1.96, -1.74], ["O", -1.31, -1.6, -1.62], ["O", 0.79, 2.17, 2.42], ["Bi", 2.08, 2.66, 0.18], ["O", 3.02, 1.03, 1.31], ["O", -3.4, -0.48, -0.33], ["Bi", 2.06, -0.05, -2.87], ["O", 3.08, 1.29, -1.39], ["Bi", 1.96, 0.0, 3.1], ["O", 3.09, -1.43, -1.38], ["Ta", -1.04, 2.54, 2.55], ["Bi", 1.92, -3.28, 0.25], ["O", 3.12, -1.69, 1.43]], "-3": [["O", -0.5, -2.14, 0.97], ["O", -1.34, 1.36, 1.48], ["O", 2.43, 0.1, 0.14], ["O", -0.51, -1.36, -2.01], ["O", -1.14, 1.55, -1.56], ["O", -2.87, -0.44, -0.19], ["O", 1.22, 2.18, 2.43], ["Bi", 2.57, 2.44, 0.36], ["Bi", 2.57, 0.02, -2.51], ["Sr", -2.61, -0.12, -2.73], ["Ta", -0.61, 2.63, 2.65], ["Sr", -2.73, 2.63, -0.03], ["Sr", -2.73, -0.12, 2.73], ["Sr", -2.65, -2.88, -0.05], ["Bi", 2.3, -3.18, 0.44], ["O", 1.3, 2.3, -2.97]]}}}, "notes": {"on all the methods": ["Charges from +1 to −3 were calculated, in a supercell of 112 atoms whose images lie 11.1 Å apart. There, at one mean-value k-point, away from Γ, VASP relaxed 119 defect structures with PBEsol, and then, with r²SCAN, the best at each charge that the defect held. A relaxation stops, often at its first step in the second functional, once it is predicted to gain under 4 meV more in the first or 8 meV in the second (16 after its first step), and that gain is counted. One that runs out of steps may have up to 50 meV left. The size correction (after Kumagai and Oba) uses a static permittivity of 66 to 85 by axis. Of the structures in PBEsol, 40 began from random distortions, at charges of +1, 0, −1 and −3, and one of these came to no usable end. Where PBEsol left other forms near the best there, the lowest few were relaxed in r²SCAN too. Next, five in PBEsol began from the best structure of a nearby charge. Last, at +1, 16 in PBEsol began with two of the host's O atoms joined, which led to a lower state at a charge of +1. That stage, with its finds carried to nearby charges, lowered the first supercell's own state by 0.09 eV at +1.", "The search didn't go past a charge of +1, at which two O are bonded to each other. Such a state can often take a further hole, so a higher charge may be stable.", "This Ba has no valence electron left to give once the defect's charge is −3, so at −1 and +1 the further holes are on the host's atoms.", "Only the nearest neighbours are listed, so longer bonds may be left out.", "Every value leaves out spin–orbit coupling, which in r²SCAN narrows the host's gap by 0.02 eV (1%).", "The host was relaxed with its symmetry kept. On a coarser k-mesh that both codes took, VASP's gap with the supercell's PAW files differs from our DFT code's in HSE06 by −0.061 eV (−1.6%), and in DD-RSH-CAM by −0.062 eV (−1.4%). The conduction-band bottom is set by our DFT code's gap, so depths below it from VASP's cells would change by as much against VASP's own.", "DD-RSH-CAM's share of exact exchange comes from the electronic permittivity in r²SCAN, and wasn't made self-consistent. Fitted to the screening in the random-phase approximation on r²SCAN's bands, its inverse range is 1.40 Å⁻¹.", "The search can still miss a lower structure. In 91 settled defects of a random sample, twelve further random starting structures at each charge that they held lowered the least energy at some Fermi level by over 0.1 eV in 11, in r²SCAN's first supercell. The median of those falls was 0.4 eV (17% of the gap), and the largest 1.9 eV. Counting unstable charges too, 27 of 424 states fell by over 0.1 eV. This record's values include no such further random structures.", "At a charge of +1, the search's last stage replaced its earlier state, for a gain of under 0.5 eV. That earlier state could still be the lower in a larger supercell or a hybrid.", "To scale any error here, 0.1 eV is 2.7% of this crystal's gap in HSE06. The tests and other runs of ours that the methods' notes cite mostly used earlier builds of the programs."], "on r²SCAN": ["Aligned by the mean electrostatic potential, HSE06's valence-band top lies 0.57 eV below r²SCAN's, and its conduction-band bottom 0.28 eV above r²SCAN's, whose gap is 2.92 eV with the supercell's settings. Unless it is said below, a deep level stays put while those edges move, so its depth changes by that edge's shift.", "With r²SCAN, VASP also relaxed the states that are stable or nearly so in a larger supercell, of 252 atoms whose images lie 15.1 Å apart, and corrected them likewise. That changed their energies by −0.05 eV at +1, 0.00 eV at 0, −0.01 eV at −1, −0.07 eV at −2 and −0.02 eV at −3. The results include those changes, while the structures and the relaxation that follows a capture are the first cell's. Any other charge takes the change of the nearest one that was repeated. Counting from the valence-band top, the first cell alone gave (+1/−1) at 1.06 eV; (−1/−3) at 1.86 eV.", "The level (+1/−1) takes more than one electron at once (negative U), and there the charge 0 lies 0.16 eV higher. The level (−1/−3) takes more than one electron at once (negative U), and there the charge −2 lies 0.55 eV higher.", "At a charge of −3, it has 6 O at 2.40 to 2.91 Å, where Ta had 6 O at 1.88 to 2.11 Å, and lies 0.6 Å off the site, and one O atom has moved 1.2 Å away from the defect's site. At a charge of −1, it has 5 O at 2.42 to 2.63 Å, where Ta had 6 O at 1.88 to 2.11 Å (of which 1 O is now 3.45 Å away), and lies 1.1 Å off the site, and one O atom has moved 2.7 Å off its site, and two O have formed a bond of 1.50 Å. At a charge of +1, it has 7 O at 2.47 to 2.96 Å, where Ta had 6 O at 1.88 to 2.11 Å (of which 1 O is now 3.60 Å away), and lies 1.2 Å off the site, and one O atom has moved 2.7 Å off its site, and two O have formed a bond of 1.47 Å.", "At a charge of +1 the defect can capture an electron from the conduction-band bottom, which frees 2.52 eV. Its luminescence isn't settled, since with the atoms held the charge of 0 didn't stay on the defect, so these numbers are only for information. The atoms then move, by 12.6 amu^½ Å in mass-weighted distance, and give 2.97 eV to phonons, which is more than that, so it gives off no light. Of that relaxation, 0.18 eV is the correction for the cell's size, mostly for the ions' polarisation beyond it. The motion and its forces are only those within the cell. By the forces that set off that motion, the phonons' mean energy is 12 meV, and so the Huang–Rhys factor is 251. The two states' parabolas cross 0.02 eV up, which is the classical barrier to capture without light. Any error in HSE06's gap passes into these energies. This capture is at the level (+1/0), 1.25 eV above the valence-band top and 2.52 eV below the conduction-band bottom. That isn't among the levels above, since the state at a charge of 0 misses being stable by 0.16 eV where it comes nearest. In that state, with one unpaired electron and 72% of the atoms' spin on two O, it has 5 O at 2.39 to 2.67 Å, where Ta had 6 O at 1.88 to 2.11 Å (of which 1 O is now 3.53 Å away), and lies 1.2 Å off the site, and one O atom has moved 2.6 Å off its site, and two O have formed a bond of 1.36 Å.", "O₂ is taken as no richer than at 1000 K and 1 bar, and all else is at 0 K. With the Fermi level less than 0.51 eV below the conduction-band bottom its energy is below zero, so it would form until it had pushed the Fermi level back.", "The supercell's shape and volume were held, and the strain around this Ba reaches its images, so the formation energies may be too high or too low.", "In such a compound of Bi and Ta, HSE06's gap may be too wide as well as too narrow, and the levels' depths err with it. The edges' error also passes into the formation energies of charged states, and of those with a shallow or localised carrier.", "The chemical potentials rest on energies at 0 K in r²SCAN, by our DFT code, of the elements, the host and any competing phases, each relaxed within its symmetry and searched for lower magnetic states in small cells. Those phases were picked from lists of known and predicted crystals by earlier calculations and learned potentials' estimates, so one may have been missed. Unmeasured cells that seem to be only the host with a little of the guest weren't counted.", "Between the charges +1 and −1 this Ba's Bader charge changes by only 0.04 e, so the carriers that make that difference probably lie mostly on the host's atoms.", "Between the charges −1 and −3 this Ba's Bader charge changes by only 0.01 e, so the carriers that make that difference probably lie mostly on the host's atoms."], "on HSE06": ["Our DFT code then relaxed the perfect cell and six of the defect's structures in HSE06, on the same lattice. The perfect cell's atoms moved by up to 0.07 Å, which gained 0.29 eV, and the defect's structures were given the same moves beforehand. The valence-band top and the gap of 3.76 eV are HSE06's by our DFT code for the crystal's own cell, whose atoms were relaxed likewise, but on a k-mesh and with its symmetry kept. That narrowed the gap by 0.01 eV.", "At each structure's end our DFT code searched for a lower electronic state, with the net spin free. The atoms were held in that search, so it can miss a state that is lower only once they have moved. For the states that count it found none more than 0.03 eV lower.", "With r²SCAN, VASP also relaxed the states that are stable or nearly so in a larger supercell, of 252 atoms whose images lie 15.1 Å apart, and corrected them likewise. That changed their energies by −0.05 eV at +1, 0.00 eV at 0, −0.01 eV at −1, −0.07 eV at −2 and −0.02 eV at −3. HSE06 wasn't run in that cell, and its energies at those charges are given the same changes. Any other charge takes the change of the nearest one that was repeated.", "As the Fermi level rises through the gap, the defect's charge goes from +1 to −1, then −3. (+1/−1) lies 1.20 eV above the valence-band top and 2.56 eV below the conduction-band bottom. It takes more than one electron at once (negative U), and there the charge 0 lies 0.27 eV higher. (−1/−3) lies 1.87 eV above the valence-band top and 1.89 eV below the conduction-band bottom. It takes more than one electron at once (negative U), and there the charge −2 lies 0.70 eV higher.", "Counting from the valence-band top, the study from r²SCAN's energies, in HSE06's gap of 3.77 eV on r²SCAN's structure, has (+1/−1) at 1.08 eV; (−1/−3) at 1.85 eV.", "At a charge of −3, it has 6 O at 2.39 to 2.90 Å, where Ta had 6 O at 1.87 to 2.09 Å, and lies 0.6 Å off the site, and one O atom has moved 1.3 Å away from the defect's site. At a charge of −1, it has 5 O at 2.40 to 2.64 Å, where Ta had 6 O at 1.87 to 2.09 Å (of which 1 O is now 3.38 Å away), and lies 1.0 Å off the site, and one O atom has moved 2.7 Å off its site, and two O have formed a bond of 1.44 Å.", "The defect's own relaxation in HSE06 gained 0.20 eV at +1, 0.18 eV at 0, 0.13 eV at −1, 0.13 eV at −2 and 0.11 eV at −3.", "The following capture's numbers are only for information, and aren't settled, since one of its two states isn't counted as stable. At a charge of +1 the defect can capture an electron from the conduction-band bottom, which frees 2.28 eV. Its luminescence isn't settled, since with the atoms held the charge of 0 didn't stay on the defect, so these numbers are only for information. The atoms then rearrange, by 13.4 amu^½ Å in mass-weighted distance, and give 2.95 eV to phonons, which is more than that, so it gives off no light. Of that relaxation, 0.16 eV is the correction for the cell's size, mostly for the ions' polarisation beyond it. The motion and its forces are only those within the cell. An atom moves by 1.5 Å or more, even to the nearest copy of the final structure. By the forces that set off that motion, the phonons' mean energy is 10 meV, and so the Huang–Rhys factor is 300. The two states' parabolas cross 0.04 eV up, which is the classical barrier to capture without light. Any error in HSE06's gap passes into these energies. This capture is at the level (+1/0), 1.47 eV above the valence-band top and 2.28 eV below the conduction-band bottom. That isn't among the levels above, since the state at a charge of 0 misses being stable by 0.27 eV where it comes nearest. In that state, with one unpaired electron and 90% of the atoms' spin on two O, it has 5 O at 2.38 to 2.70 Å, where Ta had 6 O at 1.87 to 2.09 Å (of which 1 O is now 3.49 Å away), and lies 1.2 Å off the site, and one O atom has moved 2.6 Å off its site, and two O have formed a bond of 1.30 Å.", "In such a compound of Bi and Ta, HSE06's gap may be too wide as well as too narrow, and the levels' depths err with it."], "on DD-RSH-CAM": ["Our DFT code then relaxed the perfect cell and six of the defect's structures in DD-RSH-CAM, on the same lattice. The perfect cell's atoms moved by up to 0.13 Å, which gained 1.06 eV, and the defect's structures were given the same moves beforehand. The valence-band top and the gap of 4.43 eV are DD-RSH-CAM's by our DFT code for the crystal's own cell, whose atoms were relaxed likewise, but on a k-mesh and with its symmetry kept. That narrowed the gap by 0.03 eV. DD-RSH-CAM's share of exact exchange falls from 100% at short range to 19% at long range, which is the inverse of the crystal's electronic permittivity, and is half way between at 0.3 Å. Where a band edge is made of d levels whose shell isn't full, DD-RSH-CAM's gap can be far too wide: by 1 to 3 eV in the monoxides from MnO to NiO (Liu et al., 2020, J. Phys.: Condens. Matter 32, 015502). In our tests it is 0.7 eV too wide in TiO₂, whose shell is empty, and in LiCoO₂, whose cobalt has no moment, it is 6.5 eV where HSE06 gives 4.2.", "At each structure's end our DFT code searched for a lower electronic state, with the net spin free. The atoms were held in that search, so it can miss a state that is lower only once they have moved. For the states that count it found none more than 0.03 eV lower.", "With r²SCAN, VASP also relaxed the states that are stable or nearly so in a larger supercell, of 252 atoms whose images lie 15.1 Å apart, and corrected them likewise. That changed their energies by −0.05 eV at +1, 0.00 eV at 0, −0.01 eV at −1, −0.07 eV at −2 and −0.02 eV at −3. DD-RSH-CAM wasn't run in that cell, and its energies at those charges are given the same changes. Any other charge takes the change of the nearest one that was repeated.", "As the Fermi level rises through the gap, the defect's charge goes from +1 to −1, then −3. (+1/−1) lies 1.64 eV above the valence-band top and 2.79 eV below the conduction-band bottom. It takes more than one electron at once (negative U), and there the charge 0 lies 0.20 eV higher. (−1/−3) lies 2.28 eV above the valence-band top and 2.16 eV below the conduction-band bottom. It takes more than one electron at once (negative U), and there the charge −2 lies 0.61 eV higher.", "Counting from the valence-band top, the study from r²SCAN's energies, in HSE06's gap of 3.8 eV, has (+1/−1) at 1.08 eV; (−1/−3) at 1.85 eV. That puts (+1/−1) 2.68 eV and (−1/−3) 1.92 eV below HSE06's conduction-band bottom.", "At a charge of −3, it has 5 O at 2.38 to 2.47 Å, where Ta had 6 O at 1.87 to 2.07 Å (of which 1 O is now 2.91 Å away), and lies 0.7 Å off the site, and one O atom has moved 1.3 Å away from the defect's site. At a charge of −1, it has 5 O at 2.40 to 2.64 Å, where Ta had 6 O at 1.87 to 2.07 Å (of which 1 O is now 3.29 Å away), and lies 1.0 Å off the site, and one O atom has moved 2.7 Å off its site, and two O have formed a bond of 1.42 Å.", "The defect's own relaxation in DD-RSH-CAM gained 0.57 eV at +1, 0.45 eV at 0, 0.36 eV at −1, 0.31 eV at −2 and 0.31 eV at −3.", "The following capture's numbers are only for information, and aren't settled, since one of its two states isn't counted as stable. At a charge of +1 the defect can capture an electron from the conduction-band bottom, which frees 2.59 eV. Its luminescence isn't settled, since with the atoms held the charge of 0 didn't stay on the defect, so these numbers are only for information. The atoms then rearrange, by 14.1 amu^½ Å in mass-weighted distance, and give 3.01 eV to phonons, which is more than that, so it gives off no light. Of that relaxation, 0.15 eV is the correction for the cell's size, mostly for the ions' polarisation beyond it. The motion and its forces are only those within the cell. An atom moves by 1.5 Å or more, even to the nearest copy of the final structure. By the forces that set off that motion, the phonons' mean energy is 13 meV, and so the Huang–Rhys factor is 235. The two states' parabolas cross 0.01 eV up, which is the classical barrier to capture without light. Any error in DD-RSH-CAM's gap passes into these energies. This capture is at the level (+1/0), 1.84 eV above the valence-band top and 2.59 eV below the conduction-band bottom. That isn't among the levels above, since the state at a charge of 0 misses being stable by 0.20 eV where it comes nearest. In that state, with one unpaired electron and 94% of the atoms' spin on two O, it has 5 O at 2.37 to 2.71 Å, where Ta had 6 O at 1.87 to 2.07 Å (of which 1 O is now 3.40 Å away), and lies 1.1 Å off the site, and one O atom has moved 2.6 Å off its site, and two O have formed a bond of 1.28 Å."]}, "run_times": ["HSE06 single point, with a search for lower states, in our DFT code, 2 runs (112 atoms): 852 to 1,994 s each on 8 vCPUs (AMD EPYC, Intel Xeon).", "HSE06 relaxation, with a search for lower states, in our DFT code, 7 runs (112 atoms): 1,200 to 11,613 s each on 8 vCPUs (AMD EPYC, Intel Xeon).", "HSE06 band edges of the host in our DFT code (28 atoms): 61 s on 16 vCPUs (AMD EPYC).", "HSE06 relaxation of the host's own cell in our DFT code (28 atoms): 318 s on 8 vCPUs (AMD EPYC).", "HSE06 band edges of the host in our DFT code (28 atoms): 111 s on 8 vCPUs (AMD EPYC).", "DD-RSH-CAM single point, with a search for lower states, in our DFT code, 2 runs (112 atoms): 1,713 to 1,851 s each on 8 vCPUs (AMD EPYC).", "DD-RSH-CAM relaxation, with a search for lower states, in our DFT code, 7 runs (112 atoms): 2,359 to 17,289 s each on 8 vCPUs (AMD EPYC, Intel Xeon).", "DD-RSH-CAM band edges of the host in our DFT code (28 atoms): 129 s on 16 vCPUs (AMD EPYC).", "DD-RSH-CAM relaxation of the host's own cell in our DFT code (28 atoms): 524 s on 8 vCPUs (AMD EPYC).", "DD-RSH-CAM band edges of the host in our DFT code (28 atoms): 783 s on 8 vCPUs (Intel Xeon).", "HSE06 single point of a reference in our DFT code, 2 runs (1 atoms): 19 to 27 s each on 8 vCPUs (AMD EPYC).", "r²SCAN single point, with a search for lower states, in our DFT code, 4 runs (112 atoms): 161 to 287 s each on 8 vCPUs (AMD EPYC, Intel Xeon).", "r²SCAN single point of a reference in our DFT code, 2 runs (1 atoms): 2 to 4 s each on 8 vCPUs (AMD EPYC)."]}